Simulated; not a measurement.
{"formula": "FeBe2", "space_group": "P6_3/mmc", "property": "relaxed structure and formation energy", "method": {"name": "r²SCAN", "program": "dft", "known_error": "On magnetic metals in our tests, it missed measured formation enthalpies by 0.08 eV per atom and volumes by 2% on average. Its competing phases and elements may have used one too. Put on one zero, their energies agreed within 0.13 meV per atom in nine of ten, but about one magnetic run in fifty ended in another state."}, "notes": ["A learned potential took the relaxation's first steps, and DFT finished it. No distortion of lower symmetry was looked for, except any that an order of spins or orbitals brings, so the crystal may be unstable against one.", "The hull is built from a list of measured and predicted phases of these elements, in the same method. Most of those were relaxed by a learned potential and then loosely by DFT, which in a few left the potential's cell as it was.", "In our tests the cohesive energies of 22 transition metals missed by 0.4 eV per atom on average, and a compound carries its elements' errors in proportion.", "The states at the Fermi level are averaged over about 0.1 eV.", "A label such as Be1 counts that element's sites, in the structure's order.", "The formation energy is relative to ferromagnetic bcc Fe and hcp Be.", "Our list of phases has no other structure of this formula, so none was compared.", "r²SCAN puts the magnetic metals Cr, Fe and Co too low in energy beside many of their compounds, so one that has been made can seem unstable, most of all where that element is among its competing phases. In our tests, the formation energies of CoSb, Co₂P, Zr₂Co, HfCo₂, FeGe, FeSi and Cr₃Si lay about 0.1 to 0.2 eV per atom above measured ones, but those of Pt's alloys with Cr or Fe (CrPt₃, FePt, FePt₃ and Fe₃Pt) lay about as far below.", "r²SCAN can give a metal moments that are too large, or that the real one lacks, and can choose the wrong order."], "structure": {"cell": {"a": 4.191, "c": 6.798}, "sites": [["Fe", "4f", "1/3", "2/3", 0.0616], ["Be", "2a", 0, 0, 0], ["Be", "6h", 0.8296, 0.6592, 0.25]], "relaxed_in": "r²SCAN", "before_relaxation": {"source": "a measured one from the Crystallography Open Database", "space_group": "P6_3/mmc", "cell": {"a": 4.222, "c": 6.87}, "sites": [["Fe", "4f", "1/3", "2/3", 0.0616], ["Be", "2a", 0, 0, 0], ["Be", "6h", 0.8303, 0.6606, 0.25]]}}, "values": {"formation_energy_eV_per_atom": -0.233, "energy_above_hull_meV_per_atom": 0, "cohesive_energy_eV_per_atom": 4.32, "band_gap_eV": 0.0, "states_at_fermi_level_per_eV_per_atom": 0.27, "unenhanced_sommerfeld_coefficient_mJ_per_K2_per_mol_of_atoms": 0.64, "density_g_per_cm3": 4.74, "volume_Å3_per_atom": 8.62, "magnetic_order": "ferromagnetic", "kind_of_order_is_decided_in_this_method": true, "net_moment_μB_per_formula_unit": 2.12, "dimensions_of_bonding": 3, "is_polar": false, "nearest_neighbours_Å": {"Be–Be": 2.05, "Fe–Be": 2.43}, "neighbours": {"Fe": "12 Be (3 at 2.43 and 9 at 2.46 Å) and 4 Fe at 2.56 Å", "Be1": "6 Be at 2.10 Å and 6 Fe at 2.46 Å [icosahedron]", "Be2": "6 Be (2 at 2.05, 2 at 2.10 and 2 at 2.14 Å) and 6 Fe (2 at 2.43 and 4 at 2.46 Å) [icosahedron]"}, "lowest_mixture_of_other_formulas": [{"formula": "FeBe3", "space_group": "Pm-3m", "share_of_atoms": 0.889, "formation_energy_eV_per_atom": -0.163, "structure_is_from": "the Materials Project"}, {"formula": "Fe", "share_of_atoms": 0.111}], "energy_above_that_mixture_meV_per_atom": -88}, "measured": ["Measured at an unlisted temperature: a = 4.222 Å and c = 6.870 Å (Zeitschrift für Naturforschung A 48, 47, 1993; COD 7221338). The relaxed volume is 2.5% smaller. In the measured cell, the relaxed fractional coordinates put every atom within 0.01 Å of its measured place.", "The measured magnetic order is ferromagnetic (quoted by Halilov et al., arXiv:cond-mat/0406506, 2004).", "The measured net moment is 1.94 μB per formula unit, at 5 K, by magnetisation measurements (Samata et al., Journal of Alloys and Compounds, 2000).", "The measured Curie temperature is 880 K (quoted by Halilov et al., arXiv:cond-mat/0406506, 2004).", "A real order can be non-collinear, or repeat over a longer distance than any of the few arrangements that are calculated.", "A measured moment includes the orbital part, which a calculation without spin–orbit coupling leaves out.", "Measured: Sommerfeld coefficient 1.44 mJ/(K²·mol of atoms).", "Measured: band gap 0 eV (a metal, no gap).", "Measured: density 4.632 g/cm³ (X-ray density).", "Measured: net moment 0.647 μB/atom (at 5 K, by magnetisation measurements).", "Measured: saturation moment per atom 0.65 μB (magnetization).", "Measured: saturation moment per atom 0.6467 μB (5 K, magnetization).", "Measured: volume 8.84 Å³/atom (diffraction)."], "notes_on_the_results": {"notes": ["The relaxed crystal is itself among the listed phases, one from the Materials Project, and the Materials Project or the COD lists a sample in its space group."]}, "run_times": {"relaxation_and_ground_state": ["r²SCAN single point, 9 runs (12 atoms): from 6 s (600 k-points, light settings) to 19 s (600 k-points, spin-polarised, light settings) on 4 vCPUs (AMD EPYC), summing to 2.0 min.", "r²SCAN single point, 11 runs (spin-polarised): from 5 s (12 atoms, 600 k-points, light settings) to 31 s (48 atoms, 216 k-points, light settings) on 16 vCPUs (AMD EPYC), summing to 2.0 min.", "r²SCAN relaxation, 3 runs (spin-polarised, 6 steps): from 7 s (12 atoms, 486 k-points) to 15 s (24 atoms, 180 k-points) on 16 vCPUs (AMD EPYC), summing to 31 s.", "r²SCAN single point, 2 runs (12 atoms, spin-polarised, light settings): 31 s (486 k-points) and 47 s (600 k-points) on 4 vCPUs (AMD EPYC).", "r²SCAN relaxation (12 atoms, 486 k-points, spin-polarised, 8 steps): 81 s on 16 vCPUs (AMD EPYC).", "r²SCAN single point with band energies (12 atoms, 1,152 k-points, bands at 188 k-points, spin-polarised): 11 s on 16 vCPUs (AMD EPYC).", "Together these used 78 vCPU-minutes."]}}